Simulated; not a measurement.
{"formula": "In4AsP3", "space_group": "P-43m", "property": "point defect", "of": {"defect": "N on P's site"}, "method": {"name": "r²SCAN+rVV10 supercell at one k-point, searched from several starting structures in PBEsol, corrected for its size, and set against HSE06's band edges, with the energies of the states that are stable or nearly so from a larger supercell of 96 atoms", "program": "VASP 6.6.1, with our DFT code for the band edges and the permittivity, and pydefect 0.10.1 for the correction", "known_error": "This sort of defect wasn't checked systematically, but donors' levels deeper than 0.1 eV were 0.4 eV from measured ones on average, and anion vacancies' 0.6 eV; formation energies were 0.5 eV off for Schottky and Frenkel pairs, nearly all in halides, and a like calculation of neutral oxygen vacancies was 0.8 eV off; those tests had no larger supercell."}, "notes": ["Charges from +2 to −2 were calculated, in a supercell of 48 atoms whose images lie 10.3 Å apart. There, at one mean-value k-point, away from Γ, VASP relaxed 13 defect structures with PBEsol, and then, with r²SCAN+rVV10, the best at each charge that the defect held. A relaxation stops, often at its first step in the second functional, once it is predicted to gain under 4 meV more in the first or 8 meV in the second, and that gain is counted. One that runs out of steps may have up to 50 meV left. The size correction (after Kumagai and Oba) uses a static permittivity of 13.1.", "N₂ is taken as no richer than at 1000 K and 1 bar, and all else is at 0 K."], "caution": "Some of these results are doubtful; see the notes after them.", "values": {"host_band_gap_eV": 1.14, "stable_charges": [0], "transition_levels": [], "formation_energy_with_fermi_level_at_valence_band_top_eV": {"0": 1.53, "-1": 3.48}, "formation_energy_with_fermi_level_in_mid_gap_eV": 1.53, "growth_for_these_energies": {"favours_the_defect": "most", "chemical_potentials_from_elements_at_0_K_eV": {"N": -1.03, "P": -0.7}, "in_equilibrium_with": ["elemental In", "N₂ gas at 1000 K and 1 bar", "solid InAs from the Materials Project"]}}, "structure": {"cell": {"a": 5.934}, "sites": [["In", "4e", 0.2539, 0.2539, 0.2539], ["As", "1a", 0, 0, 0], ["P", "3c", 0, 0.5, 0.5]], "relaxed_in": "r²SCAN+rVV10", "starting_structure": "an ordered model of a disordered alloy, made by putting other elements into a structure from the Materials Project or the Crystallography Open Database and relaxing it with the learned potential PET-OMat"}, "ground_state": {"method": "r²SCAN+rVV10", "program": "our DFT code", "energy_above_hull_meV_per_atom": 4, "magnetic_order": "none"}, "notes_on_the_results": {"notes": ["Aligned by the mean electrostatic potential, HSE06's valence-band top lies 0.21 eV below r²SCAN+rVV10's, and its conduction-band bottom 0.13 eV above r²SCAN+rVV10's, whose gap is 0.81 eV with the supercell's settings. Unless it is said below, a deep level stays put while those edges move, so its depth changes by that edge's shift.", "With r²SCAN+rVV10, VASP also relaxed the states that are stable or nearly so in a larger supercell, of 96 atoms whose images lie 14.5 Å apart, and corrected them likewise. That changed their energies by +0.02 eV at 0. The results include those changes, while the structures and any other state's energy are the first cell's. Counting from the valence-band top, the first cell alone gave no level in the gap.", "The defect is neutral at every Fermi level, with no level in the gap.", "At a charge of 0, it has 4 In at 2.25 Å, where P had 4 In at 2.56 Å.", "These energies put the crystal 4 meV per atom above its competing phases of other formulas, which is within the functional's error, so it is taken as level with them, which narrows the chemical potentials' range or fixes them.", "With the Fermi level at the valence-band top, the formation energy is 3.68 eV at a charge of +2, 4.29 eV at +1 and 5.73 eV at −2. By these runs those charges are never stable, and in a larger cell the defect may not keep them.", "At a charge of −1, where it isn't stable, the last carriers may be the band's own, which only so small a cell holds near the defect. An electron that might trap itself beside it wasn't sought. Only the nearest neighbours are listed, so longer bonds may be left out.", "The remaining notes are on the crystal's structure and ground state.", "At its size, the gap in r²SCAN+rVV10 is typically 20 to 40% too narrow, by our tests, and can be under half the real one."]}, "run_times": {"this_property": ["Our DFT code, r²SCAN single point, 2 runs (8 atoms): 5 s (54 k-points) and 9 s (256 k-points) on 4 vCPUs (AMD EPYC).", "Our DFT code, r²SCAN single point with band energies, 3 runs (8 atoms): from 7 s (108 k-points, bands at 3 k-points) to 14 s (108 k-points, bands at 51 k-points) on 4 vCPUs (AMD EPYC), summing to 28 s.", "Our DFT code, HSE06 single point (8 atoms, 5×5×5 k-mesh): 20 s on 16 vCPUs (AMD EPYC).", "Our DFT code, r²SCAN DFPT Γ-point phonons, permittivity and Born charges with their ground state (8 atoms, 108 k-points, 108-point k-mesh for the density and further k-points of its own for the field's response): 34 s on 16 vCPUs (AMD EPYC).", "pydefect, finite-size charge corrections, 15 runs: 2 to 4 s each on 4 vCPUs, summing to 44 s.", "Its runs, timed or not, include those on the perfect crystal, and any on an element, but not those behind its hull of competing phases."]}}